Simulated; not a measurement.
{"formula": "BaLa2O4", "space_group": "Pnma", "property": "relaxed structure and formation energy", "method": {"name": "r²SCAN", "program": "dft", "known_error": "On oxides and halides in our tests, it missed measured formation enthalpies by 0.07 eV per atom and volumes by 1% on average. Its competing phases and elements may have used one too. Put on one zero, their energies agreed within 0.13 meV per atom in nine of ten, but about one magnetic run in fifty ended in another state."}, "notes": ["A learned potential took the relaxation's first steps, and DFT finished it. No distortion of lower symmetry was looked for, except any that an order of spins or orbitals brings, so the crystal may be unstable against one.", "The hull is built from a list of measured and predicted phases of these elements, in the same method. Most of those were relaxed by a learned potential and then loosely by DFT, which in a few left the potential's cell as it was.", "A label such as La1 counts that element's sites, in the structure's order.", "The formation energy is relative to bcc Ba, double hcp La and O₂ molecules.", "The gap in r²SCAN is typically 20 to 30% too narrow, by our tests."], "values": {"formation_energy_eV_per_atom": -3.432, "energy_above_hull_meV_per_atom": 0, "cohesive_energy_eV_per_atom": 6.47, "band_gap_eV": 3.59, "gap_is_direct": false, "least_direct_gap_eV": 3.69, "density_g_per_cm3": 6.34, "volume_Å3_per_atom": 17.93, "magnetic_order": "none", "dimensions_of_bonding": 3, "is_polar": false, "nearest_neighbours_Å": {"La–O": 2.36, "Ba–O": 2.8}, "neighbours": {"Ba": "8 O at 2.80 to 3.12 Å", "La1 and La2": "6 O at 2.36 to 2.55 Å [LaO₆ octahedron, angles 78 to 112°]", "O1 and O2": "3 La at 2.40 to 2.51 Å and 2 Ba at 2.81 to 2.92 Å", "O3": "3 La (1 at 2.48 and 2 at 2.55 Å) and 2 Ba at 2.80 Å", "O4": "3 La (2 at 2.36 and 1 at 2.40 Å) and 2 Ba at 2.92 and 3.12 Å"}, "shortest_distances_of_other_pairs_Å": {"Ba–La": 3.55, "Ba–Ba": 3.7, "La–La": 3.7}, "lowest_mixture_of_other_formulas": [{"formula": "La2O3", "space_group": "P-3m1", "share_of_atoms": 0.714, "formation_energy_eV_per_atom": -3.683, "structure_is_from": "the Materials Project"}, {"formula": "BaO", "space_group": "Fm-3m", "share_of_atoms": 0.286, "formation_energy_eV_per_atom": -2.759, "structure_is_from": "the Materials Project"}], "energy_above_that_mixture_meV_per_atom": -13}, "structure": {"cell": {"a": 10.715, "b": 3.703, "c": 12.652}, "sites": [["Ba", "4c", 0.2508, 0.25, 0.1456], ["La", "4c", 0.0733, 0.25, 0.8851], ["La", "4c", 0.0844, 0.25, 0.3886], ["O", "4c", 0.0684, 0.25, 0.5778], ["O", "4c", 0.2852, 0.25, 0.8219], ["O", "4c", 0.3726, 0.25, 0.5164], ["O", "4c", 0.4915, 0.25, 0.2837]], "relaxed_in": "r²SCAN", "before_relaxation": {"source": "a calculated one from the Materials Project", "space_group": "Pnma", "cell": {"a": 10.745, "b": 3.701, "c": 12.665}, "sites": [["Ba", "4c", 0.25, 0.25, 0.1465], ["La", "4c", 0.0748, 0.25, 0.8859], ["La", "4c", 0.0822, 0.25, 0.3882], ["O", "4c", 0.069, 0.25, 0.5767], ["O", "4c", 0.2871, 0.25, 0.8231], ["O", "4c", 0.3748, 0.25, 0.517], ["O", "4c", 0.4871, 0.25, 0.2829]]}}, "notes_on_the_results": {"notes": ["Through its 8 O, Ba shares faces with 2 Ba and 2 La, edges with 5 La, and corners with 2 Ba and 8 La. Through its 6 O, La1 shares edges with 5 Ba and 4 La, and corners with 2 Ba and 4 La (La–O–La 115 to 128°). Through its 6 O, La2 shares faces with 2 Ba, edges with 4 La, and corners with 6 Ba and 4 La (La–O–La 115 to 128°).", "Another structure of this formula, one from the Materials Project in space group Fd-3m, lies 22 meV per atom above the crystal.", "The relaxed crystal is itself among the listed phases, one from the Materials Project, and the Materials Project or the COD lists a sample in its space group.", "No moments survive from a start with parallel spins.", "The band gap is indirect, from the zone-boundary point k = (0, 0.5, 0.5) to Γ. The least direct gap lies at Γ. Here k is in the reciprocal axes of the conventional cell."]}, "run_times": {"relaxation_and_ground_state": ["r²SCAN single point (28 atoms, 20 k-points, spin-polarised): 22 s on 4 vCPUs (AMD EPYC 9R45).", "r²SCAN single point (28 atoms, 84 k-points): 11 s on 16 vCPUs (AMD EPYC).", "r²SCAN relaxation (28 atoms, 20 k-points, 7 steps): 30 s on 4 vCPUs (AMD EPYC 9R45).", "r²SCAN single point with band energies, 2 runs (28 atoms, 20 k-points): 14 s (bands at 15 k-points) and 19 s (bands at 52 k-points) on 16 vCPUs (AMD EPYC).", "Together these used 15 vCPU-minutes."]}}